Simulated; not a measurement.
{"material": "amorphous Zr₇₀Pb₃₀ oxide", "nominal_atomic_percent": {"O": 62.96, "Pb": 11.11, "Zr": 25.93}, "how_its_cells_were_made": "The learned potential PET-MAD-S 1.6 cooled 6 melts of about 100 atoms (starting temperature 4100 to 4300 K) at 91 to 95 K/ps, with its pressure corrected to DFT's, to 45% of their starting temperature, and then to 300 K in a few ps. VASP, in r²SCAN+rVV10 without spin, then relaxed each glass's atoms and volume at 0 K. Springs kept the hot anions from pairing. So fast a quench leaves more disorder than a real glass has, and the composition may really crystallise or unmix.", "cell": "Number 2 of 6. One cell's values scatter about the glass's.", "atoms_in_the_cell": {"O": 63, "Pb": 11, "Zr": 26}, "structure": {"method": "A learned potential's quench, last relaxed in r²SCAN+rVV10 by our DFT code.", "cubic_cell_side_angstrom": 11.276, "positions_angstrom": {"O": [[1.61, 1.17, 4.31], [0.32, 9.11, 9.25], [8.72, 3.64, 5.03], [0.28, 9.99, 3.89], [0.87, 6.75, 10.66], [11.16, 0.56, 6.32], [2.74, 2.84, 6.66], [3.14, 6.19, 1.13], [3.0, 3.19, 3.85], [6.44, 7.56, 2.41], [3.12, 3.74, 0.13], [6.39, 2.57, 11.27], [3.4, 8.53, 6.33], [3.93, 8.64, 1.9], [2.08, 7.41, 8.32], [1.76, 4.92, 2.66], [10.81, 2.94, 7.72], [8.81, 5.66, 6.84], [7.38, 4.5, 2.76], [2.71, 5.4, 6.19], [10.35, 1.8, 3.82], [9.88, 5.78, 9.64], [2.11, 10.95, 10.61], [9.05, 8.67, 10.85], [4.88, 11.12, 2.51], [7.11, 10.47, 0.87], [2.57, 10.8, 7.57], [0.21, 5.99, 6.97], [2.66, 7.49, 4.19], [7.98, 3.02, 7.63], [6.48, 8.09, 10.89], [9.02, 9.25, 5.7], [2.27, 0.01, 2.14], [8.16, 6.3, 0.56], [4.86, 0.26, 11.04], [7.33, 4.87, 9.69], [0.02, 6.98, 4.59], [6.3, 9.08, 6.45], [1.54, 4.46, 9.13], [5.45, 5.29, 1.17], [6.94, 6.97, 8.25], [7.55, 1.45, 2.81], [9.83, 7.79, 2.11], [0.59, 9.06, 6.43], [8.58, 6.89, 4.52], [4.53, 9.29, 8.66], [3.59, 10.85, 5.04], [8.23, 0.99, 5.9], [0.14, 3.76, 5.44], [9.34, 7.92, 8.15], [10.37, 4.56, 3.24], [4.58, 2.34, 2.06], [5.63, 0.6, 7.56], [5.13, 2.03, 4.98], [4.3, 6.26, 10.06], [6.45, 6.17, 5.8], [8.65, 9.74, 3.01], [5.54, 3.79, 6.95], [8.94, 3.52, 0.99], [4.77, 5.12, 3.86], [10.8, 0.13, 0.91], [3.38, 8.72, 10.84], [0.86, 2.3, 1.84]], "Pb": [[6.53, 10.19, 9.89], [9.48, 3.43, 9.47], [7.28, 10.79, 4.35], [0.81, 1.54, 10.97], [10.02, 10.13, 7.69], [4.5, 6.99, 7.84], [4.52, 8.67, 4.05], [10.35, 5.63, 1.08], [1.57, 7.21, 2.38], [4.47, 2.37, 10.04], [11.19, 9.17, 0.28]], "Zr": [[1.29, 4.05, 7.23], [4.82, 7.29, 0.58], [1.74, 7.33, 5.99], [3.74, 4.3, 2.08], [0.89, 3.35, 3.52], [1.49, 10.82, 5.78], [7.97, 8.59, 1.37], [4.59, 10.21, 6.87], [7.16, 4.45, 0.51], [6.51, 1.94, 6.5], [3.51, 10.38, 0.85], [8.22, 7.02, 9.84], [0.02, 7.05, 8.79], [9.92, 2.18, 6.04], [3.64, 1.15, 3.61], [7.85, 7.72, 6.48], [2.42, 9.44, 9.16], [10.05, 5.43, 5.23], [4.01, 3.92, 5.53], [10.05, 8.57, 4.03], [0.29, 0.41, 2.75], [6.18, 1.01, 1.4], [2.51, 5.54, 10.5], [8.82, 3.04, 3.0], [6.61, 6.0, 3.73], [7.12, 4.92, 7.57]]}}, "density": {"method": "The volume that VASP's r²SCAN+rVV10 gave after the learned potential's quench.", "known_error": "It was 4% from the measured density (root mean square) in 45 oxide glasses and dense films.", "g_per_cm3": 6.55}, "thermal_conductivity": {"method": "Calculated by the harmonic theory of Allen and Feldman, in r²SCAN+rVV10 without spin, by our plane-wave PAW DFT code. That relaxed the cell's atoms again at its volume, to 0.003 eV/Å, and found its force constants by perturbation theory, at 500 eV and Γ. They were interpolated to 4×4×4 wavevectors, with the long-ranged forces of the Born charges. A mode's diffusivity sums its couplings to the others by the heat flux, and we gave that sum's delta function a Gaussian's standard deviation of 1 meV, which is four spacings of the lower half of the modes. The modes have Bose–Einstein statistics, and the structure is frozen at every temperature. Anharmonicity, the long free paths of sound waves, any electrons' heat and a film's interfaces are left out.", "known_error": "It usually reads low, and it failed its check on films. For about 55 bulk oxide glasses at room temperature, it gave a median 0.8 of the measured value, and 0.65 to 1.1 for eight in ten. About a quarter of those were measured as diffusivities, which we multiplied by our own heat capacities. For 19 oxide and nitride films the median was 0.8 too, but that range was 0.5 to 1.6, and it predicted the changes between one laboratory's films no better than assuming none. In–Zn and In–Ga–Zn oxides read 0.45 to 0.75, and no oxide of Hf or Zr could be checked. Other temperatures are nearly unchecked, and the cold values can be much lower still, as Si₃N₄'s was at 100 K.", "at_300_k_w_per_m_k": 0.723, "along_x_y_and_z_at_300_k_w_per_m_k": [0.755, 0.722, 0.692], "by_temperature_w_per_m_k": {"100 K": 0.345, "150 K": 0.494, "200 K": 0.6, "250 K": 0.673, "300 K": 0.723, "400 K": 0.783, "500 K": 0.815, "600 K": 0.834}}, "dielectric_response": {"method": "Perturbation theory in r²SCAN+rVV10 by our DFT code, on a shifted 2×2×2 mesh, with the ions' part from the harmonic modes at Γ. One soft mode can dominate that part in a cell.", "known_error": "These weren't themselves checked against measurements. In 356 oxide cells both constants were a median 2% above those of a method in VASP, whose static constant erred by about 25% against measured oxides. That one was 1.6 to 1.8 times too high for five of nine films with much La or Zr, and only 0.4 to 0.6 of the four highest measured constants, those of Nb₂O₅, SrTa₂O₆, LaLuO₃ and a bismuth borate.", "electronic_dielectric_constant": 4.93, "static_dielectric_constant": 25.0, "mean_born_charges_e": {"O": -2.68, "Pb": 3.15, "Zr": 5.16}}, "run_times": ["r²SCAN+rVV10 relaxation, perturbation theory with a field and Allen–Feldman sums in our DFT code (100 atoms): 611 s on 16 vCPUs (AMD EPYC)."]}